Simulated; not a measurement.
{"formula": "CuMo3S4", "space_group": "P-1", "property": "orbital make-up of the electronic states", "method": {"name": "r²SCAN, with Löwdin's projections of the states", "program": "our DFT code", "known_error": "In our tests on 61 crystals, our DFT code and VASP agreed within 0.05 eV on a centre and 1 point on a share nine times in ten, but another choice of orbitals often changes a share by 10 to 60% of itself, and typically moves a centre by 0.1 eV, or by 0.3 for an early metal's d and 0.7 for a metal's p."}, "notes": ["Our DFT code projects the states on free atoms' orbitals, made orthogonal by Löwdin's method, and our own script averages over energy, so counts and shares are approximate.", "A shell's centre is the mean energy of the middle 80% of its filled states, over all its element's atoms, and its marks are the means around their 10% and 90% points. Its count includes its share of the bonds, so a formally empty shell has one too.", "Energies are from the Fermi level, and states are counted down to −12 eV, or −17 for Mo 4d and S 3p. A shell may have gaps between its marks, so its centre is a mean and needn't be a level. Weight in a distant band can pull a mark far out, and the centre too.", "Densities of states are of both spins, and are converged to about 5%, except beside narrow peaks and in dips. Those at the Fermi level are averaged over about 0.1 eV, so beside a steep edge they take in its tail.", "The rest of the states lies in shells that aren't named, such as most elements' outer s, or in no orbital, as between the atoms. Most metals' empty p shells aren't projected on, so their neighbours' counts and shares take in part of that weight."], "values": {"filled_shells": {"Cu 3d": {"electrons_per_atom": 9.7, "centre_eV": -2.43, "lower_mark_eV": -4.3, "upper_mark_eV": -1.4}, "Mo 4d": {"electrons_per_atom": 5.2, "centre_eV": -2.74, "lower_mark_eV": -7.2, "upper_mark_eV": -0.4}, "S 3p": {"electrons_per_atom": 4.5, "centre_eV": -4.21, "lower_mark_eV": -6.3, "upper_mark_eV": -1.4}}, "states_at_the_fermi_level_per_eV_per_atom": 0.61, "mean_states_per_eV_per_atom_in_ranges_from_the_fermi_level": {"−1.5 to 0 eV": 0.7, "−0.3 to 0 eV": 0.75, "0 to 0.3 eV": 0.37, "0 to 1.5 eV": 0.096}, "shares_at_the_fermi_level_percent": {"Mo 4d": 61, "S 3p": 27, "Cu 3d": 7, "the rest": 5}, "states_at_the_fermi_level_per_eV_per_atom_of_its_element": {"Cu 3d": 0.35, "Mo 4d": 0.99, "S 3p": 0.33}}, "structure": {"cell": {"a": 6.455, "b": 6.578, "c": 6.556, "alpha": 97.43, "beta": 96.84, "gamma": 92.54}, "sites": [["Cu", "2i", 0.1586, 0.4062, 0.4399], ["Mo", "2i", 0.2253, 0.0444, 0.9069], ["Mo", "2i", 0.4071, 0.7232, 0.035], ["Mo", "2i", 0.4569, 0.0995, 0.2794], ["S", "2i", 0.1395, 0.885, 0.2141], ["S", "2i", 0.2034, 0.698, 0.6906], ["S", "2i", 0.2716, 0.3779, 0.1192], ["S", "2i", 0.3703, 0.2155, 0.6397]], "relaxed_in": "r²SCAN", "starting_structure": "a calculated one from the Materials Cloud three-dimensional crystals database, as copied in the data set Massive Atomic Diversity"}, "ground_state": {"method": "r²SCAN", "program": "our DFT code", "energy_above_hull_meV_per_atom": 24, "magnetic_order": "none"}, "notes_on_the_results": {"notes": ["Within 1.5 eV of the Fermi level the density of states, per eV and atom and averaged over about 0.1 eV, is highest (0.88) at the lower end of that range. Unaveraged, it is under 0.002, as in a gap or a very light band, from about +0.53 to +1.33 eV."]}, "run_times": {"this_property": ["Our DFT code, r²SCAN single point with density of states (16 atoms, 6×6×6 k-mesh, 1,100-point k-mesh for the density of states): 74 s on 16 vCPUs (AMD EPYC)."]}}